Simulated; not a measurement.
{"series": "Sc through openings in monolayer 1T-PtSe₂", "what_changes": "the opening", "about": "These values are gathered from the members' own records, and the series may have further members that aren't given here. A pair of members is compared in the methods that have both. The methods disagree on it if two put it in opposite orders, each by more than any stated margin, and it's otherwise too close to tell if one is within that margin. Signs are counted likewise. A percentage is null where the mean size is within the margin. Agreement between methods doesn't show that they're right.", "quantities": [{"quantity": "the barrier for one neutral atom to pass through, from where it lands on the upper face (0 where it falls into the opening; a low one can hide a deep trap, as it leaves out the energy to get away), in eV", "methods_and_checks": ["Plane-wave PAW DFT in our DFT code, on a neutral, free-standing sheet. r²SCAN+rVV10 (in TaS₂ and NbS₂, rev-vdW-DF2) relaxed the minima and paths, which the learned potential PET-MAD-S 1.6 proposed, and the other functionals are single points at its structures. The barriers are unchecked, as we found no measured one for a metal's passage through a known opening. Against related measurements, mostly on supported sheets or bulk crystals, r²SCAN+rVV10 missed two of our marks. Taking a top under the free atom's energy plus 0.3 eV as passable, it gave 4 of 5 reported outcomes (3 of them inferred with DFT's help), but not the only one that was blocked, Au at bilayer silica. For K on graphene it gave a binding 46% (0.46 eV) stronger, and a height just over 7% lower, than those on graphite, against marks of 25% and 7%. It met our marks on 6 bond lengths in graphene's holes (1.2% off on average; 4 are EXAFS fits of N-doped carbon powders) and on adatoms' sites and magnetism (5 of 6 right, but not Co's site). The search can miss a lower path or minimum. A second one, with other random starts and twice the effort, moved 5 of 58 random cases' barriers by over 0.1 eV: one down by 0.4 eV (53%), and four up by 8 to 14%. Another learned potential led DFT to a barrier over 0.1 eV lower in 2 of 27 (by 4 to 5%), and to such a deeper minimum in 1 of 28 (by 7% of its binding). Cells about twice as large moved 10 barriers by 0.05 eV on average (1.5% of their mean, but 45% of the smallest), and their binding energies by up to 7%, though the cases that depend most on the k-mesh weren't among them. In 4 cases VASP, on the same structures, differed by up to 0.02 eV in the barrier (at most 8%) and up to 0.13 eV in the binding energy (29% of that one)."], "members": [{"member": "no defect", "note": "A trap lies on the path, out of which the atom has to climb about 1.5 eV in r²SCAN+rVV10, more than the barrier from above. The finer k-mesh moved r²SCAN+rVV10's barrier from 0.19 to 0.30 eV, so it probably depends on the cell's size too.", "r²SCAN+rVV10": 0.3, "HSE06+rVV10": 0.4, "rev-vdW-DF2": 0.2, "RPBE": 0.24}, {"member": "one Pt vacancy", "note": "From above the atom relaxes as far as it does from below, so no barrier was found on the way in. What holds it back is the depth of its minimum. From below, another drop stopped further out, at a height of -1.4 Å and 3.8 eV higher in r²SCAN+rVV10, and the hop in from there wasn't climbed. In r²SCAN+rVV10 the opening holds the atom 5.8 eV more tightly than the perfect sheet does, so getting away costs more than passing. The finer k-mesh moved r²SCAN+rVV10's binding energy from 9.93 to 10.29 eV, so it probably depends on the cell's size too. On that mesh the guest leaves a band partly filled, which at this coverage costs an energy that a lone atom wouldn't pay.", "r²SCAN+rVV10": 0.0}, {"member": "one Se vacancy in the upper face", "note": "From below the atom can stop at a height of -1.5 Å, but a way that never rises more than 0.1 eV above that leads on to a minimum that is 0.10 eV lower, in r²SCAN+rVV10 on the coarser k-mesh. So that minimum is taken as the landing. On the way from below the atom meets a trap, out of which it has to climb about 1.4 eV in r²SCAN+rVV10, more than the barrier from that side. In r²SCAN+rVV10 the opening holds the atom 1.9 eV more tightly than the perfect sheet does, so getting away costs more than passing.", "r²SCAN+rVV10": 1.22, "HSE06+rVV10": 1.25, "rev-vdW-DF2": 1.11, "RPBE": 1.09}, {"member": "two Se vacancies, one in each face and as close as they can be", "note": "A trap lies on the path, out of which the atom has to climb about 1.4 eV in r²SCAN+rVV10, more than the barrier from above. In r²SCAN+rVV10 the opening holds the atom 2.3 eV more tightly than the perfect sheet does, so getting away costs more than passing. The finer k-mesh moved r²SCAN+rVV10's barrier from 0.39 to 0.29 eV, so it probably depends on the cell's size too.", "r²SCAN+rVV10": 0.29, "HSE06+rVV10": 0.31, "rev-vdW-DF2": 0.26, "RPBE": 0.23}], "agreement": {"margin": 0.1, "all methods": {"on_each_member's_sign": {"agree": 3, "disagree": 0}, "on_each_pair's_order": {"agree": 2, "disagree": 0, "too_close_to_tell": 1}}, "HSE06+rVV10 against r²SCAN+rVV10": {"on_each_member's_sign": {"agree": 3, "disagree": 0}, "on_each_pair's_order": {"agree": 2, "disagree": 0, "too_close_to_tell": 1}, "mean_difference": 0.05, "mean_absolute_difference_as_percent_of_the_mean_size": 8.3, "mean_absolute_difference_in_changes_between_members_as_percent_of_their_mean_size": 8.6}, "rev-vdW-DF2 against r²SCAN+rVV10": {"on_each_member's_sign": {"agree": 3, "disagree": 0}, "on_each_pair's_order": {"agree": 2, "disagree": 0, "too_close_to_tell": 1}, "mean_difference": -0.08, "mean_absolute_difference_as_percent_of_the_mean_size": 13.3, "mean_absolute_difference_in_changes_between_members_as_percent_of_their_mean_size": 8.6}, "RPBE against r²SCAN+rVV10": {"on_each_member's_sign": {"agree": 3, "disagree": 0}, "on_each_pair's_order": {"agree": 2, "disagree": 0, "too_close_to_tell": 1}, "mean_difference": -0.0833, "mean_absolute_difference_as_percent_of_the_mean_size": 13.8, "mean_absolute_difference_in_changes_between_members_as_percent_of_their_mean_size": 7.5}}}, {"quantity": "the atom's binding energy in the deepest minimum that was found at the opening with the sheet's atoms in their places, from the free atom (positive where it binds), in eV", "methods_and_checks": ["Plane-wave PAW DFT in our DFT code, on a neutral, free-standing sheet. r²SCAN+rVV10 (in TaS₂ and NbS₂, rev-vdW-DF2) relaxed the minima and paths, which the learned potential PET-MAD-S 1.6 proposed, and the other functionals are single points at its structures. The barriers are unchecked, as we found no measured one for a metal's passage through a known opening. Against related measurements, mostly on supported sheets or bulk crystals, r²SCAN+rVV10 missed two of our marks. Taking a top under the free atom's energy plus 0.3 eV as passable, it gave 4 of 5 reported outcomes (3 of them inferred with DFT's help), but not the only one that was blocked, Au at bilayer silica. For K on graphene it gave a binding 46% (0.46 eV) stronger, and a height just over 7% lower, than those on graphite, against marks of 25% and 7%. It met our marks on 6 bond lengths in graphene's holes (1.2% off on average; 4 are EXAFS fits of N-doped carbon powders) and on adatoms' sites and magnetism (5 of 6 right, but not Co's site). The search can miss a lower path or minimum. A second one, with other random starts and twice the effort, moved 5 of 58 random cases' barriers by over 0.1 eV: one down by 0.4 eV (53%), and four up by 8 to 14%. Another learned potential led DFT to a barrier over 0.1 eV lower in 2 of 27 (by 4 to 5%), and to such a deeper minimum in 1 of 28 (by 7% of its binding). Cells about twice as large moved 10 barriers by 0.05 eV on average (1.5% of their mean, but 45% of the smallest), and their binding energies by up to 7%, though the cases that depend most on the k-mesh weren't among them. In 4 cases VASP, on the same structures, differed by up to 0.02 eV in the barrier (at most 8%) and up to 0.13 eV in the binding energy (29% of that one)."], "members": [{"member": "no defect", "note": "In its deepest minimum the guest has taken the site of one Pt, which it has pushed 1.8 Å away. That minimum still counts, as that atom keeps at least half of its bonds. The finer k-mesh moved r²SCAN+rVV10's barrier from 0.19 to 0.30 eV, so it probably depends on the cell's size too.", "r²SCAN+rVV10": 5.81, "HSE06+rVV10": 5.46, "rev-vdW-DF2": 5.6, "RPBE": 5.1}, {"member": "one Pt vacancy", "note": "The finer k-mesh moved r²SCAN+rVV10's binding energy from 9.93 to 10.29 eV, so it probably depends on the cell's size too. On that mesh the guest leaves a band partly filled, which at this coverage costs an energy that a lone atom wouldn't pay.", "r²SCAN+rVV10": 10.29, "HSE06+rVV10": 10.15, "rev-vdW-DF2": 9.46, "RPBE": 8.84}, {"member": "one Se vacancy in the upper face", "note": "In r²SCAN+rVV10 a minimum with an atom of the sheet out of its place lies 0.23 eV deeper.", "r²SCAN+rVV10": 6.36, "HSE06+rVV10": 6.16, "rev-vdW-DF2": 5.99, "RPBE": 5.18}, {"member": "two Se vacancies, one in each face and as close as they can be", "note": "In r²SCAN+rVV10 a minimum with an atom of the sheet out of its place lies 0.86 eV deeper. The finer k-mesh moved r²SCAN+rVV10's barrier from 0.39 to 0.29 eV, so it probably depends on the cell's size too.", "r²SCAN+rVV10": 6.78, "HSE06+rVV10": 6.6, "rev-vdW-DF2": 6.39, "RPBE": 5.67}], "agreement": {"margin": 0.1, "all methods": {"on_each_member's_sign": {"agree": 4, "disagree": 0}, "on_each_pair's_order": {"agree": 5, "disagree": 0, "too_close_to_tell": 1}}, "HSE06+rVV10 against r²SCAN+rVV10": {"on_each_member's_sign": {"agree": 4, "disagree": 0}, "on_each_pair's_order": {"agree": 6, "disagree": 0}, "mean_difference": -0.217, "mean_absolute_difference_as_percent_of_the_mean_size": 3.0, "mean_absolute_difference_in_changes_between_members_as_percent_of_their_mean_size": 4.7}, "rev-vdW-DF2 against r²SCAN+rVV10": {"on_each_member's_sign": {"agree": 4, "disagree": 0}, "on_each_pair's_order": {"agree": 6, "disagree": 0}, "mean_difference": -0.45, "mean_absolute_difference_as_percent_of_the_mean_size": 6.2, "mean_absolute_difference_in_changes_between_members_as_percent_of_their_mean_size": 13.6}, "RPBE against r²SCAN+rVV10": {"on_each_member's_sign": {"agree": 4, "disagree": 0}, "on_each_pair's_order": {"agree": 5, "disagree": 0, "too_close_to_tell": 1}, "mean_difference": -1.11, "mean_absolute_difference_as_percent_of_the_mean_size": 15.2, "mean_absolute_difference_in_changes_between_members_as_percent_of_their_mean_size": 16.5}}}]}